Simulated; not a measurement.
{"formula": "Cs2K3NpO6", "space_group": "C2/m", "property": "Bader charges", "method": {"name": "r²SCAN, with Bader's analysis of the density", "program": "our DFT code", "known_error": "In our tests on over 100 crystals, our DFT code's and VASP's mean charges of an element differed by 0.01 e in the median, and by about 0.3 e at most, in perchlorates, where our DFT code's match a calculation with all the electrons."}, "notes": ["A Bader charge is not an oxidation state: in a salt it's usually smaller, and in an alloy it also counts how the atoms share the space.", "Our own script averages the atoms' charges, and gives any maximum of the density on a bond between two like atoms of a non-metal or metalloid to those atoms.", "The values leave out spin–orbit coupling.", "The remaining notes are on the crystal's structure and ground state.", "Where empty 5f levels set the gap, that in r²SCAN can be far narrower than a hybrid functional's, and we haven't tested it against measurement.", "With spin–orbit coupling a gap in r²SCAN is usually too narrow, so it needn't be nearer the real one than the gap without."], "structure": {"cell": {"a": 7.01, "b": 12.246, "c": 6.375, "beta": 112.76}, "sites": [["Cs", "4g", 0, 0.1693, 0], ["K", "2c", 0, 0, 0.5], ["K", "4h", 0, 0.3495, 0.5], ["Np", "2b", 0, 0.5, 0], ["O", "4i", 0.326, 0, 0.189], ["O", "8j", 0.1847, 0.3832, 0.209]], "relaxed_in": "r²SCAN", "starting_structure": "a calculated one from the Alexandria database"}, "values": {"mean_charges_e": {"Cs": 0.82, "K": 0.84, "Np": 2.85, "O": -1.17}, "mean_basin_volumes_Å3": {"Cs": 34.5, "K": 21.5, "Np": 13.4, "O": 17.6}}, "ground_state": {"method": "r²SCAN", "program": "our DFT code", "energy_above_hull_meV_per_atom": 30, "magnetic_order": "none"}, "run_times": {"this_property": ["Our DFT code, r²SCAN single point with Bader charges (12 atoms, 162 k-points): 44 s on 4 vCPUs (Intel Xeon)."]}}